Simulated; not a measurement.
{"formula": "Ti3GeO8", "space_group": "C222", "property": "point defect", "of": {"defect": "F on O's site", "site": ["O", "8l", 0.2472, 0.4593, 0.7456]}, "method": {"name": "r²SCAN supercell at one k-point, searched from several starting structures in PBEsol, relaxed in VASP, given its energies by single points in our DFT code, corrected for its size, and set against HSE06's band edges", "program": "VASP 6.6.1 for the supercells' structures, with our DFT code for their energies, our DFT code for the band edges and the permittivity, and pydefect 0.10.1 for the correction", "known_error": "Twenty donors' levels were 0.15 eV from measured ones on average, but the seven deeper than 0.1 eV were 0.4 off and the worst 1.4; formation energies were 0.5 eV off for Schottky and Frenkel pairs, nearly all in halides, and a like calculation of neutral oxygen vacancies was 0.8 eV off. All those tests but the oxygen vacancies' had VASP's energies for the supercells, and not our DFT code's. The cells weren't relaxed again in our DFT code, which would usually change the energies only slightly. A capture's relaxation and emission peak are more sensitive to that."}, "notes": ["Charges from +1 to −1 were calculated, in a supercell of 72 atoms whose images lie 9.6 Å apart. There, at one mean-value k-point, away from Γ, VASP relaxed twelve defect structures with PBEsol, and then, with r²SCAN, the best at each charge that the defect held. A relaxation stops, often at its first step in the second functional, once it is predicted to gain under 4 meV more in the first or 8 meV in the second, and that gain is counted. One that runs out of steps may have up to 50 meV left. The size correction (after Kumagai and Oba) uses a static permittivity of 21 to 34 by axis. Of three sites it is on the one that is lowest at a charge of +1, by 0.08 and 0.23 eV in PBEsol. Its other charges were started only there, and on another site its levels may differ.", "Only the nearest neighbours are listed, so longer bonds may be left out. In such a compound of Ti, HSE06's gap may be too wide as well as too narrow, and the levels' depths err with it. The edges' error also passes into the formation energies of charged states, and of those with a shallow or localised carrier.", "The remaining notes are on the crystal's structure and ground state.", "The gap in r²SCAN is typically 20 to 30% too narrow, by our tests."], "caution": "Some of these results are doubtful; see the notes after them.", "structure": {"cell": {"a": 5.296, "b": 9.565, "c": 5.297}, "sites": [["Ti", "2a", 0, 0, 0], ["Ti", "4k", 0.25, 0.25, 0.7498], ["Ge", "2c", 0.5, 0, 0.5], ["O", "4g", 0, 0.2047, 0], ["O", "4h", 0, 0.301, 0.5], ["O", "8l", 0.2472, 0.4593, 0.7456]], "relaxed_in": "r²SCAN", "starting_structure": "a calculated one from the Alexandria database"}, "values": {"host_band_gap_eV": 3.96, "stable_charges": [1, 0], "further_charges_may_be_stable": true, "transition_levels": [{"charges": "+1/0", "above_valence_band_eV": 3.69, "below_conduction_band_eV": 0.27, "kind": "electron localised at the defect"}], "formation_energy_with_fermi_level_at_valence_band_top_eV": {"+1": -3.09, "0": 0.6}, "formation_energy_with_fermi_level_in_mid_gap_eV": -1.11, "growth_for_these_energies": {"favours_the_defect": "most", "chemical_potentials_from_elements_at_0_K_eV": {"F": -3.5, "O": -2.73}, "in_equilibrium_with": ["the phases into which the crystal would decompose, in its place", "elemental Ge", "solid GeO₂ from the Materials Project", "solid TiO₂ from the Materials Project", "solid TiOF₂ from our own calculations"]}, "unpaired_electrons": {"+1": 0, "0": 1}, "capture_of_a_carrier": {"charge_before": 0, "captures": "hole", "zero_phonon_line_eV": 3.69, "relaxation_energy_eV": 0.68, "mean_phonon_energy_meV": 90, "huang_rhys_factor": 7.6, "classical_barrier_to_nonradiative_capture_eV": 3.33, "emission_peak_if_radiative_eV": 3.01, "emission_width_at_300_K_eV": 0.6}}, "ground_state": {"method": "r²SCAN", "program": "our DFT code", "energy_above_hull_meV_per_atom": 30, "magnetic_order": "none"}, "notes_on_the_results": {"notes": ["Aligned by the mean electrostatic potential, HSE06's valence-band top lies 0.69 eV below r²SCAN's, and its conduction-band bottom 0.50 eV above r²SCAN's, whose gap is 2.77 eV with the supercell's settings. Unless it is said below, a deep level stays put while those edges move, so its depth changes by that edge's shift.", "The formation energies and levels are from single points in our DFT code with r²SCAN, at the same k-point, on the structures that VASP relaxed: the perfect cell's and the defect's at a charge of +1, and also as the trapped electron distorts it. The elements' energies are our DFT code's too, as the chemical potentials are. The structures, the spins, the orbitals that decide which states count and the relaxation that follows a capture are VASP's. So are r²SCAN's own gap and band edges above, and the energy by which the perfect crystal traps a carrier, which therefore compares only roughly with the energies here.", "At the level (+1/0) the electron is localised on a single Ti (one with 1 F and 5 O neighbours). Its energy is taken from the orbital that it fills, in the distorted cell with that orbital empty, since r²SCAN would spread it out, and moves with the conduction-band bottom from r²SCAN to HSE06. It isn't known whether the defect can turn negative, since no starting structure put a second electron into the first one's distortion.", "At a charge of +1, it has 1 Ge at 2.01 Å, 2 Ti at 2.08 to 2.19 Å and 1 O at 2.38 Å, where O had 1 Ge at 1.89 Å, 2 Ti at 1.94 to 2.00 Å and 1 O at 2.39 Å. At a charge of 0 the defect has the localised electron. 75% of its orbital is on one Ti. The Ti's 5 bonds to O, of 1.90 to 1.93 Å, lengthen by between 0.01 and 0.08 Å, and its bond to F, of 2.19 Å, lengthens by 0.06 Å.", "These energies put the crystal 30 meV per atom above its competing phases of other formulas, which is within the functional's error, so it is taken as level with them, which narrows the chemical potentials' range or fixes them.", "At a charge of 0 the defect can capture a hole from the valence-band top, which frees 3.69 eV. The atoms then move, by 0.9 amu^½ Å in mass-weighted distance, and give 0.68 eV to phonons, so the emission peaks at 3.01 eV. Of that relaxation, 0.29 eV is the correction for the cell's size, mostly for the ions' polarisation beyond it. The motion and its forces are only those within the cell. By the forces that set off that motion, the phonons' mean energy is 90 meV, and so the Huang–Rhys factor is 7.6. That makes the band 0.58 eV wide at half its height in the cold, and 0.60 eV at 300 K. The two states' parabolas cross 3.3 eV up, which is the classical barrier to capture without light. Any error in HSE06's gap passes into these energies. Stiff modes rule the phonons' mean energy, so the Huang–Rhys factor is a lower bound. The hole is taken from its band's edge, though by this method it first traps itself in this crystal, by 0.54 eV, which would lower the zero-phonon line by as much. In our tests in GaN, this method's emission peaks were 0.15 to 0.9 eV too low.", "At a charge of −1 the extra electrons spread widely from each of the search's usual starting structures that settled in PBEsol, whose conduction band lies too low. So four distorted starting structures were relaxed again at a k-point where that band lies 0.20 eV higher. None gave a settled structure with those electrons localised in the gap. A DX centre isn't ruled out.", "F₂ and O₂ are taken as no richer than at 1000 K and 1 bar, and all else is at 0 K. With the Fermi level less than 3.09 eV above the valence-band top its energy is below zero, so it would form until it had pushed the Fermi level back."]}, "run_times": {"this_property": ["Our DFT code, r²SCAN single point, 4 runs: from 13 s (12 atoms, 72 k-points) to 56 s (72 atoms, 1 k-point, charged cell) on 4 vCPUs (Intel Xeon), summing to 2.9 min.", "Our DFT code, HSE06 single point with band energies (12 atoms, 90 k-points, bands at 4 k-points): 68 s on 16 vCPUs (AMD EPYC).", "Our DFT code, r²SCAN single point with band energies, 2 runs (12 atoms, 162 k-points): 10 s (bands at 4 k-points) and 33 s (bands at 16 k-points) on 4 vCPUs.", "Our DFT code, r²SCAN DFPT Γ-point phonons, permittivity and Born charges with their ground state (12 atoms, 5×5×5 k-mesh, further k-points of its own for the field's response): 3.0 min on 4 vCPUs (Intel Xeon Platinum 8488C).", "pydefect, finite-size charge corrections, 18 runs: 2 to 4 s each on 4 vCPUs, summing to 45 s.", "Its runs, timed or not, include those on the perfect crystal, and any on an element, but not those behind its hull of competing phases."]}}